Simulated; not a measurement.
{"formula": "CdSnSbP", "space_group": "I2_12_12_1", "property": "Raman spectrum", "method": {"name": "harmonic modes at Γ, from force constants by displacements in r²SCAN+rVV10, and Born charges and Raman tensors by perturbation theory in r²SCAN, with Placzek's formula for a powder's areas at 532 nm and 300 K, off resonance", "program": "The DFT code, with our own scripts for the modes, their symmetries and their areas", "known_error": "In our tests on 40 insulators, half of 110 measured Raman lines were met within 1.4%, and nine in ten within 7%."}, "notes": ["Strongest means of largest area. Widths aren't calculated, and a narrow line may stand taller.", "Polar modes are given at their transverse frequencies, with only the Raman area that is scattered near those. Their longitudinal and oblique waves scatter at other frequencies, and are left out of the lines, the total and the shares.", "Stability away from Γ wasn't calculated."], "caution": "Some of these results are doubtful; see the notes after them.", "values": {"lines_allowed_by_symmetry": 21, "strongest_line_cm-1": null, "strongest_line_percent_of_area": null, "strongest_line_efficiency_1e-9_per_cm_per_sr": null, "total_efficiency_1e-9_per_cm_per_sr": null, "lines": [{"frequency_cm-1": 42, "symmetry": "B2", "area_percent_of_strongest": null, "kinetic_energy_and_motion": "Cd 57%, Sn 19%, Sb 16%"}, {"frequency_cm-1": 57, "symmetry": "B1", "area_percent_of_strongest": null, "kinetic_energy_and_motion": "Cd 38%, Sn 31%, Sb 29%"}, {"frequency_cm-1": 148, "symmetry": "A", "area_percent_of_strongest": null, "kinetic_energy_and_motion": "Cd 46%, Sb 36%, Sn 17%"}, {"frequency_cm-1": 170, "symmetry": "A", "area_percent_of_strongest": null, "kinetic_energy_and_motion": "Sn 59%, Sb 36%"}, {"frequency_cm-1": 172, "symmetry": "B1", "area_percent_of_strongest": null, "kinetic_energy_and_motion": "Sb 67%, Sn 27%"}, {"frequency_cm-1": 197, "symmetry": "B2", "area_percent_of_strongest": null, "kinetic_energy_and_motion": "Sn 53%, Sb 47%"}, {"frequency_cm-1": 263, "symmetry": "B1", "area_percent_of_strongest": null, "kinetic_energy_and_motion": "P 93%; stretches Cd–P"}, {"frequency_cm-1": 287, "symmetry": "B2", "area_percent_of_strongest": null, "kinetic_energy_and_motion": "P 82%; stretches Sn–P and Cd–P"}, {"frequency_cm-1": 298, "symmetry": "A", "area_percent_of_strongest": null, "kinetic_energy_and_motion": "P 94%; stretches Cd–P and Sn–P"}, {"frequency_cm-1": 309, "symmetry": "B1", "area_percent_of_strongest": null, "kinetic_energy_and_motion": "P 91%; stretches Sn–P"}], "other_lines_cm-1": [43, 63, 67, 79, 126, 135, 160, 163, 191, 258, 300], "optical_modes_by_where_symmetry_allows_them": {"Raman": "4A", "Raman and infrared": "5B1 + 6B2 + 6B3"}, "mean_electronic_permittivity": null}, "structure": {"cell": {"a": 6.127, "b": 6.264, "c": 12.297}, "sites": [["Cd", "4c", 0, 0.25, 0.1033], ["Sn", "4c", 0, 0.25, 0.6175], ["Sb", "4a", 0.2352, 0, 0.25], ["P", "4b", 0.25, 0.5161, 0]], "relaxed_in": "r²SCAN+rVV10", "starting_structure": "a calculated one from the Open Quantum Materials Database"}, "ground_state": {"method": "r²SCAN+rVV10", "program": "dft", "energy_above_hull_meV_per_atom": 44, "magnetic_order": "none"}, "notes_on_the_results": {"notes": ["Of the 21 lines, 10 are described in full.", "In r²SCAN+rVV10 the crystal has almost no gap, so any laser would be in resonance.", "In r²SCAN+rVV10 the gap is only 0.08 eV, which is too small for us to rely on the response to a field.", "In r²SCAN+rVV10 the least direct gap is only 0.08 eV, which is too small for us to rely on a response of third order.", "The program's own bound on the numerical error of the Raman tensors, in r²SCAN, stayed over a quarter of their largest entry on the meshes that were tried. That happens where the bands are light and the gap is narrow, and here the gap on the k-mesh is about 0.1 eV. So the lines' areas, the permittivity and any longitudinal frequency are unsettled, and nothing that rests on them counts as a value.", "Its lines under 50 cm⁻¹ aren't counted among the strongest, in the shares or in the efficiencies. They lie close to the laser's own line, and their areas go nearly as the inverse square of an unsure frequency. As calculated, and in percent of the strongest line above 50 cm⁻¹, those areas are 12 at 42 and 9 at 43 cm⁻¹.", "By the unsettled areas, the line of largest area above 50 cm⁻¹, at 170 cm⁻¹ and of symmetry A, has an efficiency of 194165 × 10⁻⁹ per cm and steradian, and 30% of the area of all the transverse lines above 50 cm⁻¹. Together, they have 640231 in the same unit.", "The Raman tensors hadn't settled with the k-points and the real-space grids. The DFT code bounds their error by 44% of the largest entry, and a strength goes as their square.", "With a least direct gap of only 0.08 eV in r²SCAN+rVV10, the Raman strengths are rough, and in our test a gap of 1.2 eV gave ZnO the wrong strongest line. They grow fast as a gap narrows, so any error in the gap shows in them, and a laser of 2.33 eV that is near the real gap, or above it, gives other strengths, by resonance.", "Spin–orbit coupling, which this spectrum leaves out, closes the crystal's calculated gap, and if it closes the real one these values don't hold.", "The remaining notes are on the crystal's structure and ground state.", "In r²SCAN+rVV10, a gap as narrow as this crystal's is often half the real one, or less."]}, "run_times": {"this_property": ["r²SCAN+rVV10 finite-difference Γ-point phonons with their ground state, 2 runs (8 atoms): 6.6 min (180 k-points) and 12 min (432 k-points) on 16 vCPUs.", "r²SCAN DFPT permittivity and Born charges with their ground state, 2 runs (8 atoms): 28 min (180 k-points, 7,488-point k-mesh for the field's response in a reduced basis) and 3.5 h (640 k-points, 7,728-point k-mesh for the field's response in a reduced basis) on 32 vCPUs.", "r²SCAN DFPT Raman tensors and χ⁽²⁾ with their ground state, 2 runs (8 atoms, 1,200-point k-mesh for the field's response in a reduced basis): 54 min (5×5×5 k-mesh) and 64 min (4×4×4 k-mesh) on 32 vCPUs (AMD EPYC).", "Together these used 195 vCPU-hours."]}}